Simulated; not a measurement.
{"formula": "Sr2Rh4Sn3", "space_group": "Cmce", "property": "Mössbauer parameters", "of": {"nucleus": "119Sn"}, "method": {"name": "r²SCAN", "program": "dft", "known_error": "In our tests its isomer shifts missed 27 measured ones by 0.12 mm/s on average, and its splittings were typically a quarter off, and too large for tin(II)."}, "notes": ["The parameters are for atoms at rest. Velocities are for the γ ray of 23.87 keV. The splitting has the sign of eQVzz, for the excited level's tabulated quadrupole moment Q of −132 mb (Stone, IAEA, INDC(NDS)-0833, 2021). A site's number counts its element's sites in the structure's order.", "The isomer shift is against CaSnO₃ or SnO₂, from the density at the nucleus by a straight line that is fitted to the measured shifts of 27 sites. How well it ranks similar crystals hasn't been tested.", "Spin–orbit coupling is left out, which can move the gradients at and beside Sn. In our tests it moved some heavy elements' by next to nothing, and Bi's in Bi₂Se₃ by over half."], "values": {"sites": {"Sn1": {"isomer_shift_mm_per_s": 1.56, "quadrupole_splitting_mm_per_s": -1.22, "Vzz_1e21_V_per_m2": 13.3, "asymmetry": 0.8, "Vzz_axis": "at 89° to its shortest bond (to Rh)"}, "Sn2": {"isomer_shift_mm_per_s": 1.73, "quadrupole_splitting_mm_per_s": -1.06, "Vzz_1e21_V_per_m2": 12.1, "asymmetry": 0.59, "Vzz_axis": "at 90° to its shortest bond (to Rh)"}}, "mean_isomer_shift_mm_per_s": 1.67}, "structure": {"cell": {"a": 6.14, "b": 16.15, "c": 7.514}, "sites": [["Sr", "8f", 0, 0.1017, 0.4176], ["Rh", "8e", 0.25, 0.4302, 0.25], ["Rh", "8f", 0, 0.1758, 0.0185], ["Sn", "4a", 0, 0, 0], ["Sn", "8e", 0.25, 0.2677, 0.25]], "relaxed_in": "r²SCAN", "starting_structure": "a calculated one from the Alexandria database"}, "ground_state": {"method": "r²SCAN", "program": "dft", "energy_above_hull_meV_per_atom": 38, "magnetic_order": "none"}, "notes_on_the_results": {"notes": ["By Löwdin's projections, Sn1's valence shell holds 1.25 s and 2.81 p electrons, of which the p orbital along the axis of Vzz holds 0.88 electrons, and the two across it 0.96 each on average; Sn2's valence shell holds 1.29 s and 2.59 p electrons, of which the p orbital along the axis of Vzz holds 0.77 electrons, and the two across it 0.91 each on average. These counts move charge from anions to cations, so they compare only between sites with like neighbours, and to about 0.03 electron. In our tests an imbalance of under 0.2 electron followed the gradient poorly. In a few test crystals an s electron was worth about +3.6 mm/s of shift, and a p electron −0.4."]}, "run_times": {"this_property": ["r²SCAN single point with electric field gradients, 2 runs (18 atoms): 11 s (240 k-points) and 29 s (576 k-points) on 16 vCPUs (AMD EPYC).", "r²SCAN single point (18 atoms, 240 k-points): 31 s on 16 vCPUs (AMD EPYC).", "Together these used 19 vCPU-minutes."]}}